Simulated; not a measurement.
{"formula": "La2MoO6", "space_group": "I4_1/acd", "property": "spin–orbit splittings at the band edges", "method": {"name": "r²SCAN with spin–orbit coupling", "program": "dft", "known_error": "In our tests on 11 semiconductors with no atom heavier than tellurium, r²SCAN's split-off energies were typically 5% under the measured ones (in Carrier and Wei, arXiv:cond-mat/0403409), while its gaps are usually too narrow, and its spin splittings have had only one test against measurement (Sakano et al., arXiv:1205.3005)."}, "notes": ["The bands, and so the gap, were made self-consistent with spin–orbit coupling, with no atom moved.", "The crystal has an inversion, which with time reversal keeps every level twofold, so no band's spins are split.", "Coordinates of k are in the reciprocal axes of the conventional cell.", "The remaining notes are on the crystal's structure and ground state.", "In a wide-gap oxide of Ti, V, Nb, Ta, Mo or W, the gap in r²SCAN is typically 0 to 15% below the measured edge of absorption, by our tests."], "values": {"r²SCAN_gap_without_the_coupling_eV": 3.05, "r²SCAN_gap_with_the_coupling_eV": 3.05, "valence_top_at": "near k = (0.45, 0, 0.99)", "conduction_bottom_at": "Γ", "valence_spin_splitting_meV": 0, "valence_spin_splitting_coefficient_α_eV_Å": 0, "conduction_spin_splitting_meV": 0, "conduction_spin_splitting_coefficient_α_eV_Å": 0}, "measured": ["Measured: optical gap 3.65 eV (at an unstated temperature, by reflection spectroscopy, on a powder)."], "structure": {"origin_choice": 2, "cell": {"a": 5.799, "c": 32.122}, "sites": [["La", "16d", 0, 0.25, 0.0385], ["Mo", "8a", 0, 0.25, 0.375], ["O", "16e", 0.2441, 0, 0.25], ["O", "32g", 0.1667, 0.0816, 0.8398]], "relaxed_in": "r²SCAN", "starting_structure": "a calculated one from the Materials Project"}, "ground_state": {"method": "r²SCAN", "program": "dft", "energy_above_hull_meV_per_atom": 0, "magnetic_order": "none"}, "notes_on_the_results": {"notes": ["Without the coupling, neither edge is a threefold level that lies clear of the other bands, so no split-off energy is given."]}, "run_times": {"this_property": ["r²SCAN+SOC single point with band energies (36 atoms, 25 k-points, with a search for the band edges): 28 min on 16 vCPUs (AMD EPYC)."]}}